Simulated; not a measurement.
{"formula": "BaGeF6", "space_group": "R-3m", "property": "point defect", "of": {"defect": "Ga on Ge's site"}, "method": {"name": "r²SCAN supercell at one k-point, searched from several starting structures in PBEsol, corrected for its size, and set against HSE06's band edges", "program": "VASP 6.6.1, with our DFT code for the band edges and the permittivity, and pydefect 0.10.1 for the correction", "known_error": "Twenty-four acceptors' levels were 0.26 eV from measured ones on average, and mostly too deep, and localised holes were up to 0.8 eV too deep; formation energies were 0.5 eV off for Schottky and Frenkel pairs, nearly all in halides, and a like calculation of neutral oxygen vacancies was 0.8 eV off."}, "notes": ["Charges from +1 to −1 were calculated, in a supercell of 64 atoms whose images lie 9.7 Å apart. There, at one mean-value k-point, away from Γ, VASP relaxed eight defect structures with PBEsol, and then, with r²SCAN, the best at each charge that the defect held. A relaxation stops, often at its first step in the second functional, once it is predicted to gain under 4 meV more in the first or 8 meV in the second, and that gain is counted. One that runs out of steps may have up to 50 meV left. The size correction (after Kumagai and Oba) uses a static permittivity of 7.4 to 7.7 by axis.", "The remaining notes are on the crystal's structure and ground state.", "The gap of a halide in r²SCAN is typically 25 to 35% too narrow, by our tests."], "caution": "Some of these results are doubtful; see the notes after them.", "structure": {"cell": {"a": 7.341, "c": 7.107}, "sites": [["Ba", "3a", 0, 0, 0], ["Ge", "3b", 0, 0, 0.5], ["F", "18h", 0.1137, 0.8863, 0.6515]], "relaxed_in": "r²SCAN", "starting_structure": "a measured one from the Crystallography Open Database"}, "values": {"host_band_gap_eV": 8.56, "stable_charges": [0, -1], "further_charges_may_be_stable": true, "transition_levels": [{"charges": "0/-1", "above_valence_band_eV": 2.69, "below_conduction_band_eV": 5.87, "kind": "hole localised at the defect"}], "formation_energy_with_fermi_level_at_valence_band_top_eV": {"0": 0.75, "-1": 3.45}, "formation_energy_with_fermi_level_in_mid_gap_eV": -0.83, "growth_for_these_energies": {"favours_the_defect": "most", "chemical_potentials_from_elements_at_0_K_eV": {"Ga": -8.34, "Ge": -9.52}, "in_equilibrium_with": ["F₂ gas at 1000 K and 1 bar", "solid BaGaF₅ from the Materials Project"]}, "unpaired_electrons": {"0": 1, "-1": 0}, "capture_of_a_carrier": {"charge_before": 0, "captures": "electron", "zero_phonon_line_eV": 5.87, "relaxation_energy_eV": 2.08, "mean_phonon_energy_meV": 35, "huang_rhys_factor": 60.2, "classical_barrier_to_nonradiative_capture_eV": 1.72, "emission_peak_if_radiative_eV": 3.79, "emission_width_at_300_K_eV": 0.83}}, "ground_state": {"method": "r²SCAN", "program": "our DFT code", "energy_above_hull_meV_per_atom": 0, "magnetic_order": "none"}, "notes_on_the_results": {"notes": ["Aligned by the mean electrostatic potential, HSE06's valence-band top lies 1.14 eV below r²SCAN's, and its conduction-band bottom 0.42 eV above r²SCAN's, whose gap is 7.00 eV with the supercell's settings. Unless it is said below, a deep level stays put while those edges move, so its depth changes by that edge's shift.", "At the level (0/−1) the hole is localised on a single F (one with 2 Ba and 1 Ga neighbours). Its energy is taken from the orbital that it empties, in the distorted cell with that orbital filled, since r²SCAN would spread it out, and moves with the valence-band top from r²SCAN to HSE06. It isn't known whether the defect can turn positive, since no starting structure put a second hole into the first one's distortion.", "At a charge of −1, it has 6 F at 1.90 Å, where Ge had 6 F at 1.80 Å. At a charge of 0 the defect has the localised hole. 90% of its orbital is on one F. The F's bond to Ga, of 1.90 Å, lengthens by 0.32 Å, and its 2 bonds to Ba, of 2.67 to 2.74 Å, lengthen by between 0.12 and 0.33 Å. The F moves 0.21 Å relative to those neighbours.", "At a charge of 0 the defect can capture an electron from the conduction-band bottom, which frees 5.87 eV. The atoms then move, by 5.3 amu^½ Å in mass-weighted distance, and give 2.08 eV to phonons, so the emission peaks at 3.79 eV. Of that relaxation, 0.68 eV is the correction for the cell's size, mostly for the ions' polarisation beyond it. The motion and its forces are only those within the cell. By the forces that set off that motion, the phonons' mean energy is 35 meV, and so the Huang–Rhys factor is 60. That makes the band 0.63 eV wide at half its height in the cold, and 0.83 eV at 300 K. The two states' parabolas cross 1.7 eV up, which is the classical barrier to capture without light. Any error in HSE06's gap passes into these energies. Stiff modes rule the phonons' mean energy, so the Huang–Rhys factor is a lower bound. The electron is taken from its band's edge, though by this method it first traps itself in this crystal, by 1.64 eV, which would lower the zero-phonon line by as much. In our tests in GaN, this method's emission peaks were 0.15 to 0.9 eV too low.", "By this method a hole also traps itself in the perfect crystal, by 1.33 eV, so no more than the rest of its depth binds it to the defect.", "F₂ is taken as no richer than at 1000 K and 1 bar, and all else is at 0 K. With the Fermi level less than 5.12 eV below the conduction-band bottom its energy is below zero, so it would form until it had pushed the Fermi level back.", "Only the nearest neighbours are listed, so longer bonds may be left out. HSE06 often makes so wide a gap too narrow, by a few tenths of an eV or, in the widest, by over 2 eV, so levels may lie further from one edge or both than is given, and one just inside the true gap may be missed. The edges' error also passes into the formation energies of charged states, and of those with a shallow or localised carrier."]}, "run_times": {"this_property": ["Our DFT code, r²SCAN single point (8 atoms, 100 k-points): 8 s on 4 vCPUs (AMD EPYC).", "Our DFT code, HSE06 single point (8 atoms, 54 k-points): 12 s on 16 vCPUs (AMD EPYC).", "Our DFT code, r²SCAN single point with band energies (8 atoms, 160 k-points, bands at 4 k-points): 9 s on 4 vCPUs (AMD EPYC).", "Our DFT code, r²SCAN DFPT Γ-point phonons, permittivity and Born charges with their ground state (8 atoms, 100 k-points, further k-points of its own for the field's response): 12 s on 16 vCPUs (AMD EPYC).", "pydefect, finite-size charge corrections, 15 runs: 2 to 3 s each on 4 vCPUs (AMD EPYC), summing to 40 s.", "Its runs, timed or not, include those on the perfect crystal, and any on an element, but not those behind its hull of competing phases."]}}